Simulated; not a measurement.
{"formula": "CaLu2O4", "space_group": "Fd-3m", "property": "spin–orbit splittings at the band edges", "method": {"name": "r²SCAN with spin–orbit coupling", "program": "dft", "known_error": "In our tests on 11 semiconductors with no atom heavier than tellurium, r²SCAN's split-off energies were typically 5% under the measured ones (in Carrier and Wei, arXiv:cond-mat/0403409), while its gaps are usually too narrow, and its spin splittings have had only one test against measurement (Sakano et al., arXiv:1205.3005)."}, "notes": ["The bands, and so the gap, were made self-consistent with spin–orbit coupling, with no atom moved.", "The crystal has an inversion, which with time reversal keeps every level twofold, so no band's spins are split.", "r²SCAN puts lutetium's filled 4f level too high, so it may form the valence top here or mix into it, where a real crystal's doesn't.", "The remaining notes are on the crystal's structure and ground state.", "The gap in r²SCAN is typically 20 to 30% too narrow, by our tests."], "structure": {"origin_choice": 2, "cell": {"a": 9.426}, "sites": [["Ca", "8a", 0.125, 0.125, 0.125], ["Lu", "16d", 0.5, 0.5, 0.5], ["O", "32e", 0.2638, 0.2638, 0.2638]], "relaxed_in": "r²SCAN", "starting_structure": "a calculated one from the Open Quantum Materials Database"}, "values": {"r²SCAN_gap_without_the_coupling_eV": 4.24, "r²SCAN_gap_with_the_coupling_eV": 3.95, "valence_top_at": "Γ", "conduction_bottom_at": "Γ", "valence_spin_splitting_meV": 0, "valence_spin_splitting_coefficient_α_eV_Å": 0, "conduction_spin_splitting_meV": 0, "conduction_spin_splitting_coefficient_α_eV_Å": 0}, "ground_state": {"method": "r²SCAN", "program": "dft", "energy_above_hull_meV_per_atom": 36, "magnetic_order": "none"}, "notes_on_the_results": {"notes": ["Without the coupling, neither edge is a threefold level that lies clear of the other bands, so no split-off energy is given."]}, "run_times": {"this_property": ["r²SCAN+SOC single point with band energies (14 atoms, 4×4×4 k-mesh, with a search for the band edges over many further k-points): 9 s on 16 vCPUs (AMD EPYC)."]}}